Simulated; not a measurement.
{"formula": "Pd3Zn2Al2", "space_group": "R-3m", "property": "orbital make-up of the electronic states", "method": {"name": "r²SCAN, with Löwdin's projections of the states", "program": "our DFT code", "known_error": "In our tests on 61 crystals, our DFT code and VASP agreed within 0.05 eV on a centre and 1 point on a share nine times in ten, but another choice of orbitals often changes a share by 10 to 60% of itself, and typically moves a centre by 0.1 eV, or by 0.3 for an early metal's d and 0.7 for a metal's p."}, "notes": ["Our DFT code projects the states on free atoms' orbitals, made orthogonal by Löwdin's method, and our own script averages over energy, so counts and shares are approximate.", "A shell's centre is the mean energy of the middle 80% of its filled states, over all its element's atoms, and its marks are the means around their 10% and 90% points. Its count includes its share of the bonds, so a formally empty shell has one too.", "In our tests against measurement (in arXiv:1505.05245 and arXiv:2007.11150), r²SCAN put the d states of Zn and Cd 1.6 to 3.2 eV too high.", "Energies are from the Fermi level, and states are counted down to −12 eV, or −17 for Zn 3d and Al 3p. A shell may have gaps between its marks, so its centre is a mean and needn't be a level. Weight in a distant band can pull a mark far out, and the centre too.", "Densities of states are of both spins, and are converged to about 5%, except beside narrow peaks and in dips. Those at the Fermi level are averaged over about 0.1 eV, so beside a steep edge they take in its tail.", "The rest of the states lies in shells that aren't named, such as most elements' outer s, or in no orbital, as between the atoms. Most metals' empty p shells aren't projected on, so their neighbours' counts and shares take in part of that weight."], "structure": {"cell": {"a": 4.234, "c": 20.541}, "sites": [["Pd", "3a", 0, 0, 0], ["Pd", "6c", 0, 0, 0.2568], ["Zn", "6c", 0, 0, 0.132], ["Al", "6c", 0, 0, 0.3844]], "relaxed_in": "r²SCAN", "starting_structure": "a calculated one from the Alexandria database"}, "values": {"filled_shells": {"Pd 4d": {"electrons_per_atom": 9.4, "centre_eV": -3.85, "lower_mark_eV": -5.9, "upper_mark_eV": -2.3}, "Zn 3d": {"electrons_per_atom": 10.0, "centre_eV": -7.23, "lower_mark_eV": -7.5, "upper_mark_eV": -6.6}, "Al 3p": {"electrons_per_atom": 2.3, "centre_eV": -3.81, "lower_mark_eV": -7.4, "upper_mark_eV": -0.5}}, "states_at_the_fermi_level_per_eV_per_atom": 0.24, "mean_states_per_eV_per_atom_in_ranges_from_the_fermi_level": {"−1.5 to 0 eV": 0.35, "−0.3 to 0 eV": 0.27, "0 to 0.3 eV": 0.22, "0 to 1.5 eV": 0.25}, "shares_at_the_fermi_level_percent": {"Al 3p": 40, "Pd 4d": 21, "Zn 3d": 1, "the rest": 38}, "states_at_the_fermi_level_per_eV_per_atom_of_its_element": {"Pd 4d": 0.12, "Zn 3d": 0.008, "Al 3p": 0.33}}, "ground_state": {"method": "r²SCAN", "program": "our DFT code", "energy_above_hull_meV_per_atom": 68, "magnetic_order": "none"}, "notes_on_the_results": {"notes": ["Within 1.5 eV of the Fermi level the density of states, per eV and atom and averaged over about 0.1 eV, is highest (0.44) at −0.75 eV. It stays above half of that from −1.48 to +0.08 eV. Within 1.5 eV of the Fermi level it is lowest (0.22) at +0.15 eV."]}, "run_times": {"this_property": ["Our DFT code, r²SCAN single point with density of states (7 atoms, 10×10×10 k-mesh, 18×18×18 k-mesh for the density of states): 23 s on 16 vCPUs (AMD EPYC)."]}}